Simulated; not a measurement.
{"formula": "LaRh3", "space_group": "R-3m", "property": "orbital make-up of the electronic states", "method": {"name": "r²SCAN, with Löwdin's projections of the states", "program": "our DFT code", "known_error": "In our tests on 61 crystals, our DFT code and VASP agreed within 0.05 eV on a centre and 1 point on a share nine times in ten, but another choice of orbitals often changes a share by 10 to 60% of itself, and typically moves a centre by 0.1 eV, or by 0.3 for an early metal's d and 0.7 for a metal's p."}, "notes": ["Our DFT code projects the states on free atoms' orbitals, made orthogonal by Löwdin's method, and our own script averages over energy, so counts and shares are approximate.", "A shell's centre is the mean energy of the middle 80% of its filled states, over all its element's atoms, and its marks are the means around their 10% and 90% points. Its count includes its share of the bonds, so a formally empty shell has one too.", "Energies are from the Fermi level, and states are counted down to −12 eV, or −17 for La 5d. A shell may have gaps between its marks, so its centre is a mean and needn't be a level. Weight in a distant band can pull a mark far out, and the centre too.", "Densities of states are of both spins, and are converged to about 5%, except beside narrow peaks and in dips. Those at the Fermi level are averaged over about 0.1 eV, so beside a steep edge they take in its tail.", "The rest of the states lies in shells that aren't named, such as most elements' outer s, or in no orbital, as between the atoms. Most metals' empty p shells aren't projected on, so their neighbours' counts and shares take in part of that weight.", "The d shell of La is wide enough to take in part of the neighbours' states, so its weight in the filled states and at the Fermi level can be too high.", "The f shell of La is empty in the free atom, so its count is mixed in from other states, and its weight in the filled states and at the Fermi level depends much on the projection."], "structure": {"cell": {"a": 5.318, "c": 26.576}, "sites": [["La", "3a", 0, 0, 0], ["La", "6c", 0, 0, 0.1382], ["Rh", "3b", 0, 0, 0.5], ["Rh", "6c", 0, 0, 0.3324], ["Rh", "18h", 0.1674, 0.8326, 0.2525]], "relaxed_in": "r²SCAN", "starting_structure": "a measured one from the Crystallography Open Database"}, "values": {"filled_shells": {"La 5d": {"electrons_per_atom": 2.1, "centre_eV": -2.52, "lower_mark_eV": -4.5, "upper_mark_eV": -0.7}, "La 4f": {"electrons_per_atom": 0.2, "centre_eV": -1.7, "lower_mark_eV": -3.7, "upper_mark_eV": -0.4}, "Rh 4d": {"electrons_per_atom": 8.2, "centre_eV": -2.4, "lower_mark_eV": -4.3, "upper_mark_eV": -0.6}}, "states_at_the_fermi_level_per_eV_per_atom": 0.99, "mean_states_per_eV_per_atom_in_ranges_from_the_fermi_level": {"−1.5 to 0 eV": 1.54, "−0.3 to 0 eV": 1.03, "0 to 0.3 eV": 0.77, "0 to 1.5 eV": 0.65}, "shares_at_the_fermi_level_percent": {"Rh 4d": 81, "La 5d": 8, "La 4f": 1, "the rest": 9}, "states_at_the_fermi_level_per_eV_per_atom_of_its_element": {"La 5d": 0.32, "La 4f": 0.056, "Rh 4d": 1.07}}, "ground_state": {"method": "r²SCAN", "program": "our DFT code", "energy_above_hull_meV_per_atom": 0, "magnetic_order": "none"}, "notes_on_the_results": {"notes": ["Within 1.5 eV of the Fermi level the density of states, per eV and atom and averaged over about 0.1 eV, is highest (1.88) at −0.85 eV. Within 1.5 eV of the Fermi level it is lowest (0.43) at +1.40 eV."]}, "run_times": {"this_property": ["Our DFT code, r²SCAN single point with density of states (12 atoms, 8×8×8 k-mesh, 15×15×15 k-mesh for the density of states): 40 s on 16 vCPUs (AMD EPYC)."]}}